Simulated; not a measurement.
{"series": "The ions of RuH2(CO)ₙ, in the gas", "what_changes": "the number of CO ligands, n", "about": "These values are gathered from the members' own records, and the series may have further members that aren't given here. A pair of members is compared in the methods that have both. The methods disagree on it if two put it in opposite orders, each by more than any stated margin, and it's otherwise too close to tell if one is within that margin. Signs are counted likewise. A percentage is null where the mean size is within the margin. Agreement between methods doesn't show that they're right.", "quantities": [{"quantity": "the vertical ionisation energy, in eV", "methods_and_checks": ["Single points in PySCF, in a triple-zeta basis with diffuse functions (quadruple zeta for CCSD(T)), on ωB97X-D3(BJ) structures, with a shared spin–orbit shift and, unless the value is vertical, zero-point energy. A member may never have been made. The check that follows covers only the members that are marked as within it. On 24 measured vertical ionisation energies of transition metals' compounds (d⁰ and d¹⁰ halides and oxides, metallocenes and two carbonyls), ωB97M-V is off by a mean of 0.22 eV (2.3%), which passes the limit of 5% that was set beforehand, as do its trends."], "members": [{"member": "RuH2", "ωB97M-V": 8.36, "PBE0-D3(BJ)": 8.32, "r²SCAN-D4": 8.37, "B2GP-PLYP-D3(BJ)": 8.35, "CCSD(T)": 8.29}, {"member": "RuH2(CO)", "ωB97M-V": 8.52, "PBE0-D3(BJ)": 8.57, "r²SCAN-D4": 8.61, "B2GP-PLYP-D3(BJ)": 8.71, "CCSD(T)": 8.66}, {"member": "RuH2(CO)2", "ωB97M-V": 8.6, "PBE0-D3(BJ)": 8.7, "r²SCAN-D4": 8.8, "B2GP-PLYP-D3(BJ)": 8.81, "CCSD(T)": 8.72}, {"member": "RuH2(CO)3", "ωB97M-V": 9.24, "PBE0-D3(BJ)": 9.38, "r²SCAN-D4": 9.5, "B2GP-PLYP-D3(BJ)": 9.51, "CCSD(T)": 9.35}, {"member": "RuH2(CO)4", "ωB97M-V": 9.68, "PBE0-D3(BJ)": 9.82, "r²SCAN-D4": 9.91, "B2GP-PLYP-D3(BJ)": 9.97}], "agreement": {"margin": 0.05, "all methods": {"on_each_member's_sign": {"agree": 5, "disagree": 0}, "on_each_pair's_order": {"agree": 10, "disagree": 0}}, "PBE0-D3(BJ) against ωB97M-V": {"on_each_member's_sign": {"agree": 5, "disagree": 0}, "on_each_pair's_order": {"agree": 10, "disagree": 0}, "mean_difference": 0.078, "mean_absolute_difference_as_percent_of_the_mean_size": 1.1, "mean_absolute_difference_in_changes_between_members_as_percent_of_their_mean_size": 13.4}, "r²SCAN-D4 against ωB97M-V": {"on_each_member's_sign": {"agree": 5, "disagree": 0}, "on_each_pair's_order": {"agree": 10, "disagree": 0}, "mean_difference": 0.158, "mean_absolute_difference_as_percent_of_the_mean_size": 1.8, "mean_absolute_difference_in_changes_between_members_as_percent_of_their_mean_size": 19.0}, "B2GP-PLYP-D3(BJ) against ωB97M-V": {"on_each_member's_sign": {"agree": 5, "disagree": 0}, "on_each_pair's_order": {"agree": 10, "disagree": 0}, "mean_difference": 0.19, "mean_absolute_difference_as_percent_of_the_mean_size": 2.2, "mean_absolute_difference_in_changes_between_members_as_percent_of_their_mean_size": 20.2}, "CCSD(T) against ωB97M-V": {"on_each_member's_sign": {"agree": 4, "disagree": 0}, "on_each_pair's_order": {"agree": 6, "disagree": 0}, "mean_difference": 0.075, "mean_absolute_difference_as_percent_of_the_mean_size": 1.3, "mean_absolute_difference_in_changes_between_members_as_percent_of_their_mean_size": 23.5}}}, {"quantity": "the adiabatic ionisation energy, in eV", "methods_and_checks": ["Single points in PySCF, in a triple-zeta basis with diffuse functions (quadruple zeta for CCSD(T)), on ωB97X-D3(BJ) structures, with a shared spin–orbit shift and, unless the value is vertical, zero-point energy. A member may never have been made. Each ion has the lowest form that any start reached. Other isomers weren't searched for, and may lie lower. The check that follows covers only the members that are marked as within it. On 23 measured adiabatic ionisation energies of transition metals' compounds (small oxides, carbonyls, Cp compounds and three monofluorides), ωB97M-V is off by a mean of 0.22 eV (2.9%), which passes the limit of 5% that was set beforehand, as do its trends."], "members": [{"member": "RuH2", "note": "RuH2⁺ has 1 new H–H contact at a bonding distance (0.82 Å). So this value isn't comparable with an intact ion's.", "ωB97M-V": 7.32, "PBE0-D3(BJ)": 7.45, "r²SCAN-D4": 7.69, "B2GP-PLYP-D3(BJ)": 7.34, "CCSD(T)": 7.42}, {"member": "RuH2(CO)", "note": "RuH2(CO)⁺ has 1 new H–H contact at a bonding distance (0.91 Å). So this value isn't comparable with an intact ion's. The quartet of RuH2(CO)⁺ lies too close to its doublet to be sure of its spin.", "ωB97M-V": 7.95, "PBE0-D3(BJ)": 8.11, "r²SCAN-D4": 8.33, "B2GP-PLYP-D3(BJ)": 8.32, "CCSD(T)": 8.29}, {"member": "RuH2(CO)2", "note": "RuH2(CO)2⁺ has 1 new H–H contact at a bonding distance (0.93 Å). So this value isn't comparable with an intact ion's.", "ωB97M-V": 7.95, "PBE0-D3(BJ)": 8.16, "r²SCAN-D4": 8.41, "B2GP-PLYP-D3(BJ)": 8.34, "CCSD(T)": 8.26}, {"member": "RuH2(CO)3", "note": "RuH2(CO)3⁺ has 1 new H–H contact at a bonding distance (0.80 Å). So this value isn't comparable with an intact ion's.", "ωB97M-V": 7.67, "PBE0-D3(BJ)": 7.83, "r²SCAN-D4": 8.07, "B2GP-PLYP-D3(BJ)": 7.98, "CCSD(T)": 7.88}, {"member": "RuH2(CO)4", "note": "RuH2(CO)4⁺ has 1 new H–H contact at a bonding distance (0.80 Å). So this value isn't comparable with an intact ion's.", "ωB97M-V": 8.0, "PBE0-D3(BJ)": 8.11, "r²SCAN-D4": 8.31, "B2GP-PLYP-D3(BJ)": 8.24}], "agreement": {"margin": 0.05, "all methods": {"on_each_member's_sign": {"agree": 5, "disagree": 0}, "on_each_pair's_order": {"agree": 7, "disagree": 0, "too_close_to_tell": 3}}, "PBE0-D3(BJ) against ωB97M-V": {"on_each_member's_sign": {"agree": 5, "disagree": 0}, "on_each_pair's_order": {"agree": 7, "disagree": 0, "too_close_to_tell": 3}, "mean_difference": 0.154, "mean_absolute_difference_as_percent_of_the_mean_size": 2.0, "mean_absolute_difference_in_changes_between_members_as_percent_of_their_mean_size": 14.0}, "r²SCAN-D4 against ωB97M-V": {"on_each_member's_sign": {"agree": 5, "disagree": 0}, "on_each_pair's_order": {"agree": 7, "disagree": 0, "too_close_to_tell": 3}, "mean_difference": 0.384, "mean_absolute_difference_as_percent_of_the_mean_size": 4.9, "mean_absolute_difference_in_changes_between_members_as_percent_of_their_mean_size": 20.1}, "B2GP-PLYP-D3(BJ) against ωB97M-V": {"on_each_member's_sign": {"agree": 5, "disagree": 0}, "on_each_pair's_order": {"agree": 7, "disagree": 0, "too_close_to_tell": 3}, "mean_difference": 0.266, "mean_absolute_difference_as_percent_of_the_mean_size": 3.4, "mean_absolute_difference_in_changes_between_members_as_percent_of_their_mean_size": 53.0}, "CCSD(T) against ωB97M-V": {"on_each_member's_sign": {"agree": 4, "disagree": 0}, "on_each_pair's_order": {"agree": 5, "disagree": 0, "too_close_to_tell": 1}, "mean_difference": 0.24, "mean_absolute_difference_as_percent_of_the_mean_size": 3.1, "mean_absolute_difference_in_changes_between_members_as_percent_of_their_mean_size": 37.8}}}, {"quantity": "the adiabatic electron affinity, in eV", "methods_and_checks": ["Single points in PySCF, in a triple-zeta basis with diffuse functions (quadruple zeta for CCSD(T)), on ωB97X-D3(BJ) structures, with a shared spin–orbit shift and, unless the value is vertical, zero-point energy. A member may never have been made. Each ion has the lowest form that any start reached. Other isomers weren't searched for, and may lie lower. The check that follows covers only the members that are marked as within it. On 36 measured adiabatic electron affinities of transition metals' compounds (mostly oxides and carbonyls, with only two halides), ωB97M-V is off by a mean of 0.20 eV (9.8%), which passes the limit of 12% that was set beforehand, as do its trends."], "members": [{"member": "RuH2", "ωB97M-V": 1.06, "PBE0-D3(BJ)": 0.87, "r²SCAN-D4": 0.85, "B2GP-PLYP-D3(BJ)": 0.98, "CCSD(T)": 1.07}, {"member": "RuH2(CO)", "ωB97M-V": 1.01, "PBE0-D3(BJ)": 1.02, "r²SCAN-D4": 1.03, "B2GP-PLYP-D3(BJ)": 1.06, "CCSD(T)": 1.06}, {"member": "RuH2(CO)2", "ωB97M-V": 1.4, "PBE0-D3(BJ)": 1.5, "r²SCAN-D4": 1.6, "B2GP-PLYP-D3(BJ)": 1.57, "CCSD(T)": 1.47}, {"member": "RuH2(CO)3", "ωB97M-V": 1.54, "PBE0-D3(BJ)": 1.74, "r²SCAN-D4": 1.88, "B2GP-PLYP-D3(BJ)": 1.77, "CCSD(T)": 1.66}, {"member": "RuH2(CO)4", "ωB97M-V": 0.19, "PBE0-D3(BJ)": 0.42, "r²SCAN-D4": 0.61, "B2GP-PLYP-D3(BJ)": 0.34}], "agreement": {"margin": 0.05, "all methods": {"on_each_member's_sign": {"agree": 5, "disagree": 0}, "on_each_pair's_order": {"agree": 9, "disagree": 0, "too_close_to_tell": 1}}, "PBE0-D3(BJ) against ωB97M-V": {"on_each_member's_sign": {"agree": 5, "disagree": 0}, "on_each_pair's_order": {"agree": 9, "disagree": 0, "too_close_to_tell": 1}, "mean_difference": 0.07, "mean_absolute_difference_as_percent_of_the_mean_size": 14.0, "mean_absolute_difference_in_changes_between_members_as_percent_of_their_mean_size": 33.3}, "r²SCAN-D4 against ωB97M-V": {"on_each_member's_sign": {"agree": 5, "disagree": 0}, "on_each_pair's_order": {"agree": 9, "disagree": 0, "too_close_to_tell": 1}, "mean_difference": 0.154, "mean_absolute_difference_as_percent_of_the_mean_size": 22.9, "mean_absolute_difference_in_changes_between_members_as_percent_of_their_mean_size": 51.1}, "B2GP-PLYP-D3(BJ) against ωB97M-V": {"on_each_member's_sign": {"agree": 5, "disagree": 0}, "on_each_pair's_order": {"agree": 9, "disagree": 0, "too_close_to_tell": 1}, "mean_difference": 0.104, "mean_absolute_difference_as_percent_of_the_mean_size": 13.1, "mean_absolute_difference_in_changes_between_members_as_percent_of_their_mean_size": 23.9}, "CCSD(T) against ωB97M-V": {"on_each_member's_sign": {"agree": 4, "disagree": 0}, "on_each_pair's_order": {"agree": 5, "disagree": 0, "too_close_to_tell": 1}, "mean_difference": 0.0625, "mean_absolute_difference_as_percent_of_the_mean_size": 5.0, "mean_absolute_difference_in_changes_between_members_as_percent_of_their_mean_size": 18.1}}}, {"quantity": "the peak of the total cross section for ionisation by electrons, in Å²", "methods_and_checks": ["The binary-encounter-Bethe (BEB) model, on PySCF's Hartree–Fock orbitals with its threshold moved to DFT's ionisation energy, or on G₀W₀'s levels from ωB97X-D3(BJ). Both have core potentials beyond Ne. On 1 measured peak cross section of a transition metal's compound, BEB on Hartree–Fock's levels is off by 0.30 Å² (2.0%), but that is too few to judge."], "members": [{"member": "RuH2", "BEB on Hartree–Fock's levels": 7.44, "BEB on G₀W₀'s levels": 8.46}, {"member": "RuH2(CO)", "BEB on Hartree–Fock's levels": 9.58, "BEB on G₀W₀'s levels": 11.0}, {"member": "RuH2(CO)2", "BEB on Hartree–Fock's levels": 12.2, "BEB on G₀W₀'s levels": 13.5}, {"member": "RuH2(CO)3", "BEB on Hartree–Fock's levels": 13.4, "BEB on G₀W₀'s levels": 15.7}, {"member": "RuH2(CO)4", "BEB on Hartree–Fock's levels": 15.3, "BEB on G₀W₀'s levels": 18.1}], "agreement": {"BEB on G₀W₀'s levels against BEB on Hartree–Fock's levels": {"on_each_member's_sign": {"agree": 5, "disagree": 0}, "on_each_pair's_order": {"agree": 10, "disagree": 0}, "mean_difference": 1.77, "mean_absolute_difference_as_percent_of_the_mean_size": 15.3, "mean_absolute_difference_in_changes_between_members_as_percent_of_their_mean_size": 23.3}}}, {"quantity": "the mean static electronic polarisability, in Å³", "methods_and_checks": ["ωB97M-V without its VV10 term, in PySCF, with all electrons in x2c-TZVPPall and diffuse functions. The polarisability is the electronic part alone, from the dipole in small static fields. The check that follows covers only the members that are marked as within it. On 16 measured polarisabilities (of hydrides, halides, three metallocenes and OsO4), ωB97M-V is off by a mean of 0.31 Å³ (3.6%), which passes the limit of 6% that was set beforehand, as do its trends."], "members": [{"member": "RuH2", "ωB97M-V": 6.13}, {"member": "RuH2(CO)", "ωB97M-V": 7.63}, {"member": "RuH2(CO)2", "ωB97M-V": 10.5}, {"member": "RuH2(CO)3", "ωB97M-V": 12.5}, {"member": "RuH2(CO)4", "ωB97M-V": 14.3}]}]}